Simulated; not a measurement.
{"formula": "GdPdTl", "space_group": "P-62m", "property": "Bader charges", "method": {"name": "r²SCAN, with Bader's analysis of the density", "program": "our DFT code", "known_error": "In our tests on over 100 crystals, our DFT code's and VASP's mean charges of an element differed by 0.01 e in the median, and by about 0.3 e at most, in perchlorates, where our DFT code's match a calculation with all the electrons."}, "notes": ["Sites are numbered by element in the order of the structure's list, and are given only where an element's atoms differ by 0.05 e or more.", "A Bader charge is not an oxidation state: in a salt it's usually smaller, and in an alloy it also counts how the atoms share the space.", "Our own script averages the atoms' charges, and gives any maximum of the density on a bond between two like atoms of a non-metal or metalloid to those atoms.", "Electrons between the atoms, as in an electride, count as an atom's unless the density has a maximum there.", "The values leave out spin–orbit coupling.", "The remaining notes are on the crystal's structure and ground state.", "r²SCAN can choose the wrong magnetic order in a metal."], "structure": {"cell": {"a": 7.795, "c": 3.869}, "sites": [["Gd", "3f", 0.4042, 0, 0], ["Pd", "1a", 0, 0, 0], ["Pd", "2d", "1/3", "2/3", 0.5], ["Tl", "3g", 0.7359, 0, 0.5]], "relaxed_in": "r²SCAN", "starting_structure": "a measured one from the Crystallography Open Database"}, "values": {"mean_charges_e": {"Gd": 1.55, "Pd": -1.09, "Tl": -0.47}, "charges_of_unlike_sites_e": {"Pd1": -0.75, "Pd2": -1.25}, "mean_basin_volumes_Å3": {"Gd": 18.4, "Pd": 23.6, "Tl": 25.9}}, "ground_state": {"method": "r²SCAN", "program": "our DFT code", "energy_above_hull_meV_per_atom": 0, "magnetic_order": "ferromagnetic"}, "run_times": {"this_property": ["Our DFT code, r²SCAN single point with Bader charges (9 atoms, 1,024 k-points, spin-polarised): 89 s on 16 vCPUs (AMD EPYC)."]}}